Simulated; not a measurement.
{"formula": "BaBAsO5", "space_group": "P3_121", "property": "orbital make-up of the electronic states", "method": {"name": "r²SCAN, with Löwdin's projections of the states", "program": "our DFT code", "known_error": "In our tests on 61 crystals, our DFT code and VASP agreed within 0.05 eV on a centre and 1 point on a share nine times in ten, but another choice of orbitals often changes a share by 10 to 60% of itself, and typically moves a centre by 0.1 eV, or by 0.3 for an early metal's d and 0.7 for a metal's p."}, "notes": ["Our DFT code projects the states on free atoms' orbitals, made orthogonal by Löwdin's method, and our own script averages over energy, so counts and shares are approximate.", "A shell's centre is the mean energy of the middle 80% of its filled states, over all its element's atoms, and its marks are the means around their 10% and 90% points. Its count includes its share of the bonds, so a formally empty shell has one too.", "What a shell has below the lowest energy that is counted, as in the 2s bands of N, O and F, is left out, so its count can be short.", "Energies are from the valence-band top, and states are counted down to −12 eV, or −17 for Ba 5p and As 4s. A shell may have gaps between its marks, so its centre is a mean and needn't be a level. Weight in a distant band can pull a mark far out, and the centre too.", "The shares of the highest filled and the lowest empty state are means over any states that are degenerate with them. Those within 0.3 eV can differ, since a flatter band nearby can outweigh that state.", "The empty d shell of Ba is projected on for the shares, and not for the counts.", "The d shell of Ba is wide enough to take in part of the neighbours' states, so its weight in the filled states can be too high.", "These states are calculated without spin–orbit coupling, which would split Ba 5p.", "The remaining notes are on the crystal's structure and ground state.", "The gap in r²SCAN is typically 20 to 30% too narrow, by our tests."], "caution": "Some of these results are doubtful; see the notes after them.", "values": {"filled_shells": {"Ba 5p": {"electrons_per_atom": 5.9, "centre_eV": -10.18, "lower_mark_eV": -10.5, "upper_mark_eV": -8.6}, "B 2p": {"electrons_per_atom": 1.1, "centre_eV": -5.93, "lower_mark_eV": -8.4, "upper_mark_eV": -2.9}, "As 4s": {"electrons_per_atom": 0.5, "centre_eV": -8.76, "lower_mark_eV": -10.5, "upper_mark_eV": -5.8}, "As 4p": {"electrons_per_atom": 1.2, "centre_eV": -4.9, "lower_mark_eV": -7.9, "upper_mark_eV": -2.3}, "O 2p": {"electrons_per_atom": 5.0, "centre_eV": -2.77, "lower_mark_eV": -7.2, "upper_mark_eV": -0.8}}, "shares_within_0.3_eV_of_the_valence_band_top_percent": {"O 2p": 97, "Ba 5d": 1, "B 2p": 1, "the rest": 1}, "shares_within_0.3_eV_of_the_conduction_band_bottom_percent": {"O 2p": 21, "As 4s": 20, "Ba 5d": 2, "B 2p": 1, "the rest": 55}, "shares_of_the_highest_filled_state_percent": {"O 2p": 98, "Ba 5d": 1, "the rest": 1}, "shares_of_the_lowest_empty_state_percent": {"As 4s": 19, "O 2p": 18, "Ba 5d": 2, "B 2p": 1, "the rest": 60}}, "structure": {"cell": {"a": 7.32, "c": 7.122}, "sites": [["Ba", "3a", 0.3905, 0, "1/3"], ["B", "3a", 0.9037, 0, "1/3"], ["As", "3b", 0.3951, 0, "5/6"], ["O", "3b", 0.9715, 0, "5/6"], ["O", "6c", 0.1438, 0.3225, 0.023], ["O", "6c", 0.1508, 0.5845, 0.3151]], "relaxed_in": "r²SCAN", "starting_structure": "a measured one from the Crystallography Open Database"}, "ground_state": {"method": "r²SCAN", "program": "our DFT code", "energy_above_hull_meV_per_atom": 0, "magnetic_order": "none"}, "notes_on_the_results": {"notes": ["The highest energy at which Ba 5p holds most of the states is −9.89 eV, and the next band begins 0.15 eV above that.", "The rest of the states lies in shells that aren't named, such as most elements' outer s, or in no orbital, as between the atoms. At the conduction-band bottom it is so large that the named shells are a poor description. Most metals' empty p shells aren't projected on, so their neighbours' counts and shares take in part of that weight.", "The remaining notes are on the crystal's structure and ground state.", "The crystal's relaxation began in space group P3_1 with 24 atoms in the primitive cell, and ended within 0.03 Å of the higher symmetry of space group P3_121."]}, "run_times": {"this_property": ["Our DFT code, r²SCAN single point with density of states, 2 runs (24 atoms, 4×4×4 k-mesh, 648-point k-mesh for the density of states): 68 to 90 s each on 16 vCPUs.", "Of these, the runs added for the analysis of the shells used 24 vCPU-minutes.", "Of these, the runs added for the analysis of the band edges used 18 vCPU-minutes."]}}